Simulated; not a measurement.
{"formula": "Ti5Si3", "space_group": "P6_3/mcm", "property": "relaxed structure and ground state", "method": {"name": "PBE", "program": "VASP 6.6.1", "in_general": "The crystal is relaxed with density functional theory in VASP, a plane-wave PAW code, using PBE, a GGA functional, with spin. DFT starts from a learned potential's guess (PET-MAD or PET-OMat) where that lies near the starting structure, and from the starting structure too where the guess goes far. A few collinear magnetic orders are tried wherever a moment survives, and the relaxation keeps the starting symmetry unless such an order lowers it. All this is at 0 K, for perfectly ordered crystals, without zero-point energy, spin–orbit coupling, a Hubbard U or long-range dispersion forces. VASP gives the energies, forces and stresses, and our own optimiser moves the atoms and the cell, with the stress corrected for the finite cutoff."}, "structure": {"cell": {"a": 7.47, "c": 5.128}, "sites": [["Ti", "4d", "1/3", "2/3", 0], ["Ti", "6g", 0.2503, 0, 0.25], ["Si", "6g", 0.6081, 0, 0.25]], "relaxed_in": "PBE", "starting_structure": "a measured one from the Crystallography Open Database", "before_relaxation": {"space_group": "P6_3/mcm", "cell": {"a": 7.465, "c": 5.162}, "sites": [["Ti", "4d", "1/3", "2/3", 0], ["Ti", "6g", 0.23, 0, 0.25], ["Si", "6g", 0.6, 0, 0.25]]}}, "values": {"volume_Å3_per_atom": 15.49, "density_g_per_cm3": 4.34, "formation_energy_eV_per_atom": -0.774, "band_gap_eV": 0.0, "magnetic_order": "none"}, "measured": ["Measured at an unlisted temperature: a = 7.465 Å and c = 5.162 Å (Journal of Metals 3, 772, 1951; COD 1541130). The relaxed volume is 0.5% smaller. In the measured cell, the relaxed fractional coordinates put every atom within 0.16 Å of its measured place."], "notes_on_the_results": {"notes": ["Relaxed Ti₅Si₃: space group P6_3/mcm, 16 atoms in the primitive cell, 15.49 Å³ per atom, 4.34 g/cm³", "Neighbours: Ti1 has 8 Ti (2 at 2.56 and 6 at 3.13 Å) and 6 Si at 2.64 Å. Ti2 has 5 Si (2 at 2.57, 1 at 2.67 and 2 at 2.77 Å) and 10 Ti (4 at 3.13, 4 at 3.17 and 2 at 3.24 Å). Si has 9 Ti at 2.57 to 2.77 Å. The shortest Si–Si distance is 3.03 Å.", "Formation energy: −0.774 eV per atom, from hcp Ti (space group P6_3/mmc) and Si (space group Fd-3m).", "Magnetism: no moments. No lower state came from starting with parallel spins.", "Band gap (PBE): none, so it is a metal. The density of states at the Fermi level, averaged over about 0.1 eV, is 0.56 per eV per atom."]}, "run_times": {"this_calculation": ["VASP, PBE single point, 4 runs (16 atoms): from 35 s (36 k-points, spin-polarised, light settings) to 93 s (150 k-points, spin-polarised, light settings) on 32 vCPUs, summing to 4.2 min.", "The learned potential PET-OMat, finite-difference Hessian to precondition DFT's relaxation, 2 runs (16 atoms): 8 to 9 s each on 4 vCPUs (AMD EPYC).", "VASP, PBE relaxation, 2 runs (16 atoms): 1.8 min (96 k-points, 3 steps) and 2.9 min (216 k-points, 2 steps) on 32 vCPUs.", "VASP, PBE single point with band energies (16 atoms, 216 k-points, bands at 68 k-points): 4.0 min on 32 vCPUs (AMD EPYC).", "Together these used 6.9 vCPU-hours."]}}